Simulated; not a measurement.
{"formula": "C10H30N4NiO6", "space_group": "P-1", "property": "band gap and magnetic moments under pressure", "method": {"name": "r²SCAN+rVV10, from cells of slightly less and more volume with the shape and atoms relaxed, at 0 K", "program": "dft", "known_error": "In our tests of r²SCAN on nine mostly stiff crystals without moments, the gap's dE/d ln V was on average 1.0 eV from the measured one and its dE/dP 7 meV per GPa, though a soft crystal's error per GPa can be many times that, and those tests say nothing of a magnet's slopes."}, "notes": ["Its molecules, chains or layers are only weakly bound to one another, so the modulus, and any slope per GPa, is rough.", "The remaining notes are on the crystal's structure and ground state.", "Without a U, the gap in r²SCAN+rVV10 of a compound with moments on an open d shell can be several times too narrow.", "r²SCAN+rVV10 can choose the wrong magnetic order, or give one to a crystal that really has none."], "caution": "Some of these results are doubtful; see the notes after them.", "values": {"gap_slope_with_pressure_meV_per_GPa": -65.8, "gap_slope_with_log_volume_eV": 0.98, "least_direct_gap_slope_with_log_volume_eV": 0.39, "log_moment_slope_with_log_volume": null, "hydrostatic_bulk_modulus_GPa": 14.9}, "structure": {"cell": {"a": 6.469, "b": 7.522, "c": 8.707, "alpha": 73.86, "beta": 82.07, "gamma": 77.2}, "sites": [["N", "2i", 0.1551, 0.2118, 0.8521], ["N", "2i", 0.2224, 0.9319, 0.1728], ["H", "2i", -0.0022, 0.3309, 0.1577], ["H", "2i", 0.0152, 0.2908, 0.4732], ["H", "2i", 0.0384, 0.0317, 0.3572], ["H", "2i", 0.0639, 0.3382, 0.8647], ["H", "2i", 0.1195, 0.6111, 0.3709], ["H", "2i", 0.2332, 0.3535, 0.1372], ["H", "2i", 0.2729, 0.8706, 0.4197], ["H", "2i", 0.2773, 0.3354, 0.6167], ["H", "2i", 0.2879, 0.0897, 0.6628], ["H", "2i", 0.2963, 0.201, 0.8962], ["H", "2i", 0.3159, 0.0312, 0.1457], ["H", "2i", 0.3195, 0.8136, 0.1509], ["H", "2i", 0.2994, 0.6218, 0.6733], ["H", "2i", 0.4363, 0.3336, 0.3438], ["H", "2i", 0.4914, 0.4724, 0.804], ["Ni", "1a", 0, 0, 0], ["C", "2i", 0.0196, 0.7396, 0.3964], ["C", "2i", 0.1417, 0.9003, 0.3429], ["C", "2i", 0.1896, 0.2228, 0.6792], ["C", "2i", 0.3681, 0.7352, 0.8598], ["C", "2i", 0.4327, 0.6179, 0.7388], ["O", "2i", 0.0928, 0.4004, 0.1853], ["O", "2i", 0.1715, 0.7977, 0.8845], ["O", "2i", 0.4883, 0.2367, 0.0708]], "relaxed_in": "r²SCAN+rVV10", "starting_structure": "a measured one from the Crystallography Open Database"}, "ground_state": {"method": "r²SCAN+rVV10", "program": "dft", "energy_above_hull_meV_per_atom": 59, "band_gap_eV": 2.85, "magnetic_order": "ferromagnetic", "kind_of_order_is_decided_in_this_method": false}, "notes_on_the_results": {"notes": ["With 2% less and more volume (steps of 0.02 in ln V), and the shape and atoms relaxed, in the same magnetic order, the pressure changes by +0.32 and −0.28 GPa, which is a bulk modulus of 14.9 GPa. Each 1% of volume changes a by 0.30%, b by 0.42% and c by 0.32%, and the angles too.", "The r²SCAN+rVV10 gap changes by −20 meV when squeezed and by +19 meV when stretched, so dE/d ln V is 0.98 eV and dE/dP is −65.8 meV per GPa.", "The least direct gap changes by −4 meV when squeezed and by +12 meV when stretched, so its dE/d ln V is 0.39 eV and its dE/dP is −26.0 meV per GPa. The two sides differ, so that slope is rough.", "The moments are too weak for a slope, at 0.042 μB per atom. From the squeezed cell to the stretched one, the integral of the spin density's size is 0.042, 0.042 and 0.042 μB per atom.", "A slope of under 1 eV in the volume is within the method's error, so even its sign is unsure.", "The remaining notes are on the crystal's structure and ground state.", "Its volume ends 7% smaller than in the measured structure from which it began. The calculation leaves out thermal and zero-point expansion.", "The magnetic order is undecided, since the lowest states are too close to rank with confidence."]}, "run_times": {"this_property": ["r²SCAN+rVV10 relaxation in a fixed cell, 9 runs (51 atoms, 100 k-points, spin-polarised): from 55 s (1 step) to 3.5 min (9 steps) on 16 vCPUs (Intel Xeon), summing to 21 min.", "r²SCAN+rVV10 single point with band energies, 3 runs (51 atoms, 100 k-points, bands at 78 k-points, spin-polarised): 43 to 61 s each on 16 vCPUs (Intel Xeon), summing to 2.5 min.", "Together these used 6.2 vCPU-hours."]}}